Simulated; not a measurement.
{"formula": "Ag3Cu3P2S8", "space_group": "P1", "property": "point defect", "of": {"defect": "interstitial Cu"}, "method": {"name": "r²SCAN supercell at one k-point, searched from several starting structures in PBEsol, corrected for its size, and set against HSE06's band edges", "program": "VASP 6.6.1, with our DFT code for the band edges and the permittivity, and pydefect 0.10.1 for the correction", "known_error": "This sort of defect wasn't checked systematically, but donors' levels deeper than 0.1 eV were 0.4 eV from measured ones on average, and anion vacancies' 0.6 eV; formation energies were 0.5 eV off for Schottky and Frenkel pairs, nearly all in halides, and a like calculation of neutral oxygen vacancies was 0.8 eV off."}, "notes": ["Charges from +3 to −1 were calculated, in a supercell of 64 atoms whose images lie 11.8 Å apart. There, at one mean-value k-point, away from Γ, VASP relaxed twelve defect structures with PBEsol, and then, with r²SCAN, the best at each charge that the defect held. A relaxation stops, often at its first step in the second functional, once it is predicted to gain under 4 meV more in the first or 8 meV in the second, and that gain is counted. One that runs out of steps may have up to 50 meV left. The size correction (after Kumagai and Oba) uses a static permittivity of 9.3 to 9.9 by axis.", "Where Cu has a partly filled d or f shell, its levels are less sure, since r²SCAN misplaces such a shell.", "Only its likeliest places were calculated, so a lower one may have been missed. Only the nearest neighbours are listed, so longer bonds may be left out.", "The remaining notes are on the crystal's structure and ground state.", "r²SCAN puts Cu's and Ag's filled d levels too high, so such a compound's gap is typically 0.6 to 1.1 eV too narrow, and can close."], "caution": "Some of these results are doubtful; see the notes after them.", "structure": {"cell": {"a": 6.261, "b": 6.365, "c": 7.705, "alpha": 89.59, "beta": 89.63, "gamma": 89.48}, "sites": [["Ag", "1a", 0, 0, 0], ["Ag", "1a", 0.0079, 0.474, 0.7398], ["Ag", "1a", 0.4834, 0.2983, 0.4914], ["Cu", "1a", 0.0023, 0.4863, 0.2464], ["Cu", "1a", 0.4877, 0.8577, 0.7512], ["Cu", "1a", 0.494, 0.8416, 0.2468], ["P", "1a", 0.4944, 0.3482, 0.0019], ["P", "1a", 0.9805, 0.974, 0.4919], ["S", "1a", 0.313, 0.9351, 0.4967], ["S", "1a", 0.3624, 0.5026, 0.2161], ["S", "1a", 0.4001, 0.0326, 1.0012], ["S", "1a", 0.4005, 0.5022, 0.7772], ["S", "1a", 0.821, 0.363, 0.0141], ["S", "1a", 0.8521, 0.8471, 0.7159], ["S", "1a", 0.859, 0.8161, 0.278], ["S", "1a", 0.8894, 0.2846, 0.4752]], "relaxed_in": "r²SCAN", "starting_structure": "a calculated one from the Materials Project"}, "values": {"host_band_gap_eV": 2.33, "stable_charges": [1, -1], "further_charges_may_be_stable": true, "transition_levels": [{"charges": "+1/-1", "above_valence_band_eV": 1.72, "below_conduction_band_eV": 0.61}], "formation_energy_with_fermi_level_at_valence_band_top_eV": {"+1": 0.46, "-1": 3.9}, "formation_energy_with_fermi_level_in_mid_gap_eV": 1.62, "growth_for_these_energies": {"favours_the_defect": "most", "chemical_potentials_from_elements_at_0_K_eV": {"Cu": -0.29}, "in_equilibrium_with": ["the phases into which the crystal would decompose, in its place", "elemental Ag", "solid Ag₃PS₄ from the Materials Project", "solid AgCu₂PS₄ from the Materials Project"]}, "opposite_growth": {"chemical_potentials_from_elements_at_0_K_eV": {"Cu": -0.72}, "in_equilibrium_with": ["the phases into which the crystal would decompose, in its place", "solid Ag₃PS₄ from the Materials Project", "solid AgCu₂PS₄ from the Materials Project", "solid Cu₂PS₄ from Alexandria"], "adds_to_formation_energy_eV": 0.43}}, "ground_state": {"method": "r²SCAN", "program": "our DFT code", "energy_above_hull_meV_per_atom": 6, "magnetic_order": "none"}, "notes_on_the_results": {"notes": ["Aligned by the mean electrostatic potential, HSE06's valence-band top lies 0.65 eV below r²SCAN's, and its conduction-band bottom 0.22 eV above r²SCAN's, whose gap is 1.47 eV with the supercell's settings. Unless it is said below, a deep level stays put while those edges move, so its depth changes by that edge's shift.", "The level (+1/−1) takes more than one electron at once, but there the charge 0 lies 0.03 eV higher with its electron self-trapped (and its self-interaction taken out), so near that a negative U isn't shown.", "At a charge of +1, it has 4 S at 2.25 to 2.50 Å, 1 Cu at 2.52 Å and 1 Ag at 2.69 Å, and one Cu atom has moved 1.0 Å off its site. At a charge of −1, it has 3 S at 2.21 to 2.42 Å, 1 Cu at 2.44 Å and 1 Ag at 2.69 Å, and one S atom has moved 0.8 Å towards it.", "These energies put the crystal 6 meV per atom above its competing phases of other formulas, which is within the functional's error, so it is taken as level with them, which narrows the chemical potentials' range or fixes them. From its element at 0 K, whatever else that would form, it costs 0.29 eV less.", "The following capture's numbers are only for information, and aren't settled, since one of its two states is never stable. At a charge of 0 the defect can capture a hole from the valence-band top, which frees 1.75 eV. The atoms then move, by 7.2 amu^½ Å in mass-weighted distance, and give 0.83 eV to phonons, so the emission peaks at 0.93 eV. Of that relaxation, 0.04 eV is the correction for the cell's size, mostly for the ions' polarisation beyond it. The motion and its forces are only those within the cell. By the forces that set off that motion, the phonons' mean energy is 20 meV, and so the Huang–Rhys factor is 41. That makes the band 0.30 eV wide at half its height in the cold, and 0.50 eV at 300 K. The two states' parabolas cross 0.26 eV up, which is the classical barrier to capture without light. Any error in HSE06's gap passes into these energies. This capture is at the level (+1/0), 1.75 eV above the valence-band top and 0.58 eV below the conduction-band bottom. That isn't among the levels above, since the state at a charge of 0 misses being stable by 0.03 eV where it comes nearest. In that state the electron traps itself. 23% of its orbital is on one S, with 18% on one P, 8% on another S and 6% on one Cu nearby. The first S's bond to P, of 2.09 Å, lengthens by 0.43 Å, and its 3 bonds to Cu, of 2.30 to 2.34 Å, shorten by between 0.03 and 0.09 Å. The S moves 0.45 Å relative to those neighbours.", "With the Fermi level at the valence-band top, the formation energy is 2.21 eV at a charge of 0. By these runs that charge is never stable."]}, "run_times": {"this_property": ["Our DFT code, r²SCAN single point (16 atoms, 36 k-points): 21 s on 4 vCPUs (AMD EPYC).", "Our DFT code, HSE06 single point with band energies (16 atoms, 54 k-points, bands at 4 k-points): 3.0 min on 32 vCPUs (AMD EPYC).", "Our DFT code, r²SCAN single point with band energies (16 atoms, 64 k-points, bands at 4 k-points): 13 s on 16 vCPUs (AMD EPYC).", "Our DFT code, r²SCAN DFPT Γ-point phonons, permittivity and Born charges with their ground state (16 atoms, 54 k-points, further k-points of its own for the field's response): 3.4 min on 16 vCPUs (AMD EPYC).", "pydefect, finite-size charge corrections, 16 runs: 2 to 3 s each on 4 vCPUs (Intel Xeon), summing to 33 s.", "Its runs, timed or not, include those on the perfect crystal, and any on an element, but not those behind its hull of competing phases."]}}